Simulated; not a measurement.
{"formula": "K2BrClF8", "space_group": "Immm", "property": "band gap", "method": {"name": "HSE06, without phonons or spin–orbit coupling, but for the values that name the coupling", "program": "dft"}, "notes": ["Coordinates of k are in the reciprocal axes of the conventional cell."], "structure": {"cell": {"a": 5.184, "b": 6.443, "c": 11.385}, "sites": [["K", "4i", 0, 0, 0.2869], ["Br", "2b", 0, 0.5, 0.5], ["Cl", "2d", 0.5, 0, 0.5], ["F", "4h", 0, 0.2052, 0.5], ["F", "4j", 0.5, 0, 0.1686], ["F", "8l", 0, 0.3025, 0.1142]], "relaxed_in": "r²SCAN", "starting_structure": "a calculated one, made by putting other elements into a structure from the Materials Project or the Crystallography Open Database and relaxing it with the learned potential PET-OMat"}, "values": {"band_gap_eV": 4.94, "gap_type": "indirect", "valence_top_at": "Γ", "conduction_bottom_at": "zone-boundary point k = (0, 0, 1)", "least_direct_gap_eV": 4.98, "least_direct_gap_at": "zone-boundary point k = (0, 0, 1)", "band_gap_with_spin_orbit_eV": 4.94}, "ground_state": {"method": "r²SCAN", "program": "dft", "energy_above_hull_meV_per_atom": 26, "band_gap_eV": 3.57, "magnetic_order": "none"}, "notes_on_the_results": {"notes": ["Spin–orbit coupling doesn't change the gap in r²SCAN on this structure, and so is taken not to change HSE06's."], "on_the_method": {"known_error": "In our tests on ten ionic halides to which it gave 4 to 6 eV, HSE06 was 1.1 to 2.6 eV narrower than the measured band gap."}}, "run_times": {"this_property": ["HSE06 single point with band energies (12 atoms, 32 k-points, bands at 4 k-points): 6 s on 16 vCPUs (AMD EPYC).", "r²SCAN+SOC single point with band energies (12 atoms, 48 k-points, with a search for the band edges over many further k-points): 4 s on 16 vCPUs (AMD EPYC).", "Together these used 2.7 vCPU-minutes.", "Of these, the runs added for a study of the band edges with spin–orbit coupling (methods run: r²SCAN+SOC) used 64 vCPU-seconds.", "A calculation may also rest on runs that weren't added for it."]}}